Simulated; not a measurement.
{"formula": "GeTe2F12", "space_group": "Pnnm", "property": "electric field gradients and quadrupole couplings", "method": {"name": "r²SCAN", "program": "dft", "known_error": "In our tests on 74 crystals, 83 quadrupole couplings of various elements lay typically 10% from the measured ones, and within 25% four times in five, though small ones can be far off."}, "notes": ["The gradients are for atoms at rest. Vzz is the tensor's principal value of largest size. A coupling is the size of eQVzz/h, for the isotope's tabulated quadrupole moment Q (Stone, IAEA, INDC(NDS)-0833, 2021). A site's number counts its element's sites in the structure's order.", "Spin–orbit coupling is left out, which can move the gradients at and beside Te. In our tests it moved some heavy elements' by next to nothing, and Bi's in Bi₂Se₃ by over half.", "The remaining notes are on the crystal's structure and ground state.", "The gap of a halide in r²SCAN is typically 25 to 35% too narrow, by our tests."], "structure": {"cell": {"a": 7.09, "b": 10.832, "c": 6.369}, "sites": [["Ge", "2a", 0, 0, 0], ["Te", "4g", 0.3848, 0.2944, 0], ["F", "4g", 0.1621, 0.1274, 0], ["F", "4g", 0.3828, 0.6254, 0], ["F", "8h", 0.0176, 0.69, 0.2946], ["F", "8h", 0.1395, 0.924, 0.1989]], "relaxed_in": "r²SCAN", "starting_structure": "a guess, made by putting other elements into another crystal's structure, and relaxing or resizing it with learned potentials"}, "values": {"sites": {"Ge": {"Vzz_1e21_V_per_m2": -0.42, "asymmetry": 0.7, "Vzz_axis": "at 30° to its shortest bond (to F)", "isotope": "73Ge", "quadrupole_coupling_size_MHz": 1.99, "highest_NQR_line_MHz": 0.318}, "Te": {"Vzz_1e21_V_per_m2": -50.8, "asymmetry": 0.05}, "F1": {"Vzz_1e21_V_per_m2": 17.4, "asymmetry": 0.03}, "F2": {"Vzz_1e21_V_per_m2": 17.3, "asymmetry": 0.04}, "F3": {"Vzz_1e21_V_per_m2": 17.3, "asymmetry": 0.01}, "F4": {"Vzz_1e21_V_per_m2": 15.7, "asymmetry": 0.15}}}, "ground_state": {"method": "r²SCAN", "program": "dft", "energy_above_hull_meV_per_atom": 0, "magnetic_order": "none"}, "notes_on_the_results": {"notes": ["By Löwdin's projections, Ge's p orbital along the axis of Vzz holds 0.46 electrons, and the two across it 0.45 each on average. These counts move charge from anions to cations, so they compare only between sites with like neighbours, and to about 0.03 electron. In our tests an imbalance of under 0.2 electron followed the gradient poorly."]}, "run_times": {"this_property": ["r²SCAN single point with electric field gradients (30 atoms, 90 k-points): 12 s on 16 vCPUs (AMD EPYC).", "r²SCAN single point (30 atoms, 90 k-points): 18 s on 16 vCPUs (AMD EPYC).", "Together these used 8.0 vCPU-minutes."]}}